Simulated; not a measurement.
{"formula": "C6H14N4O6", "space_group": "P2_1/c", "property": "spin–orbit splittings at the band edges", "method": {"name": "r²SCAN with spin–orbit coupling", "program": "dft", "known_error": "In our tests on 11 semiconductors with no atom heavier than tellurium, r²SCAN's split-off energies were typically 5% under the measured ones (in Carrier and Wei, arXiv:cond-mat/0403409), while its gaps are usually too narrow, and its spin splittings have had only one test against measurement (Sakano et al., arXiv:1205.3005)."}, "notes": ["The bands, and so the gap, were made self-consistent with spin–orbit coupling, with no atom moved.", "The crystal has an inversion, which with time reversal keeps every level twofold, so no band's spins are split.", "Coordinates of k are in the reciprocal axes of the conventional cell.", "The remaining notes are on the crystal's structure and ground state.", "In a crystal of molecules, the gap in r²SCAN+rVV10 was typically 35 to 45% narrower than by G₀W₀ in our tests."], "structure": {"cell": {"a": 4.914, "b": 10.496, "c": 10.011, "beta": 106.05}, "sites": [["C", "4e", 0.0641, 0.1584, 0.2352], ["C", "4e", 0.3395, 0.0895, 0.0787], ["C", "4e", 0.4027, 0.5359, 0.0353], ["H", "4e", 0.0661, 0.6569, 0.7468], ["H", "4e", 0.1448, 0.5092, 0.1545], ["H", "4e", 0.168, 0.7293, 0.1432], ["H", "4e", 0.2304, 0.2219, 0.6182], ["H", "4e", 0.1933, 0.0518, -0.016], ["H", "4e", 0.4165, 0.0114, 0.1508], ["H", "4e", 0.5165, 0.1338, 0.051], ["O", "4e", 0.0457, 0.0433, 0.2721], ["O", "4e", 0.2825, 0.0396, 0.6053], ["O", "4e", 0.3703, 0.651, 0.0242], ["N", "4e", 0.0543, 0.747, 0.7102], ["N", "4e", 0.2073, 0.1859, 0.1432]], "relaxed_in": "r²SCAN+rVV10", "starting_structure": "a measured one from the Crystallography Open Database"}, "values": {"r²SCAN_gap_without_the_coupling_eV": 3.56, "r²SCAN_gap_with_the_coupling_eV": 3.56, "valence_top_at": "zone-boundary point k = (0.5, 0, 0)", "conduction_bottom_at": "near k = (0.4, 0, −0.71)", "valence_spin_splitting_meV": 0, "valence_spin_splitting_coefficient_α_eV_Å": 0, "conduction_spin_splitting_meV": 0, "conduction_spin_splitting_coefficient_α_eV_Å": 0}, "ground_state": {"method": "r²SCAN+rVV10", "program": "dft", "energy_above_hull_meV_per_atom": 110, "magnetic_order": "none"}, "notes_on_the_results": {"notes": ["Without the coupling, neither edge is a threefold level that lies clear of the other bands, so no split-off energy is given.", "The remaining notes are on the crystal's structure and ground state.", "Its volume ends 10% smaller than in the measured structure from which it began. The calculation leaves out thermal and zero-point expansion.", "Another structure of this formula, a measured one (COD 2101616) in space group P2_1/c too, made of separate CH₄ON₂ and C₄H₆O₄ groups, lies 39 meV per atom below the crystal."]}, "run_times": {"this_property": ["r²SCAN single point, 2 runs (60 atoms): 8 s (24 k-points) and 13 s (72 k-points) on 16 vCPUs (AMD EPYC).", "r²SCAN single point with band energies, 3 runs (60 atoms, 24 k-points): from 9 s (bands at 11 k-points) to 24 s (bands at 74 k-points) on 16 vCPUs (AMD EPYC), summing to 45 s.", "r²SCAN+SOC single point with band energies (60 atoms, 24 k-points, with a search for the band edges over many further k-points): 26 s on 16 vCPUs (AMD EPYC).", "Together these used 25 vCPU-minutes."]}}